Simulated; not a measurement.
{"formula": "Cr2O3F", "space_group": "Imma", "property": "magnetic ordering temperature, exchange couplings and magnons", "method": {"name": "r²SCAN linear response, with a classical Monte Carlo", "program": "The DFT code and UppASD 6.0.2"}, "notes": ["The spins are turned slightly, with all the electrons free to relax, and the energy is mapped on E = −Σ J e·e over pairs of unit vectors, so a positive J favours parallel spins.", "The response leaves out the U with which the crystal was relaxed.", "The Curie–Weiss temperature is much rougher than an ordering temperature, and can have the wrong sign where couplings compete.", "A coupling's neighbours are the number of such pairs that an atom of its first site has, on average.", "An element's sites are numbered as they come in the structure.", "The remaining notes are on the crystal's structure and ground state.", "r²SCAN+U can choose the wrong magnetic order, or give one to a crystal that really has none."], "caution": "Some of these results are doubtful; see the notes after them.", "values": {"curie_temperature_K": 444, "mean_field_temperature_K": 678, "curie_weiss_temperature_K": 638, "model_keeps_the_order": true, "magnon_bandwidth_meV": 274, "spin_wave_stiffness_meV_Å2": 153, "exchange_stiffness_pJ_per_m": 5.1, "mean_spins_with_what_they_induce_μB": {"Cr1": 2.67, "Cr2": 2.33}, "chief_couplings": [{"pair": "Cr1–Cr1", "distance_Å": 2.94, "neighbours": 2, "J_meV": 7.0}, {"pair": "Cr1–Cr1", "distance_Å": 5.39, "neighbours": 4, "J_meV": -1.8}, {"pair": "Cr1–Cr1", "distance_Å": 5.39, "neighbours": 4, "J_meV": -0.1}, {"pair": "Cr2–Cr2", "distance_Å": 2.97, "neighbours": 2, "J_meV": 41.2}, {"pair": "Cr2–Cr2", "distance_Å": 6.25, "neighbours": 2, "J_meV": -4.0}, {"pair": "Cr1–Cr2", "distance_Å": 3.39, "neighbours": 2, "J_meV": 31.9}, {"pair": "Cr1–Cr2", "distance_Å": 3.46, "neighbours": 4, "J_meV": 21.7}, {"pair": "Cr1–Cr2", "distance_Å": 3.78, "neighbours": 2, "J_meV": -1.4}]}, "structure": {"cell": {"a": 5.876, "b": 6.25, "c": 6.543}, "sites": [["Cr", "4c", 0.25, 0.25, 0.25], ["Cr", "4e", 0, 0.25, 0.7174], ["O", "4e", 0, 0.25, 0.4381], ["O", "8g", 0.25, 0.5555, 0.25], ["F", "4e", 0, 0.25, 0.05]], "relaxed_in": "r²SCAN+U (U = 1 eV on Cr)", "starting_structure": "a calculated one from the Alexandria database"}, "ground_state": {"method": "r²SCAN+U", "program": "dft", "energy_above_hull_meV_per_atom": 29, "magnetic_order": "ferromagnetic"}, "notes_on_the_results": {"notes": ["An oxide or a halide without a gap is often a false metal, whose couplings can be far from the real crystal's.", "In this calculation it is a metal.", "All of one atom's couplings add up to: Cr1 +136, Cr2 +206 meV. The model fades them out between 12 and 24 Å, and each sum is of the faded ones, though the chief couplings are given whole.", "In the model this order is stable against every small turn, so no spiral, canting or other order lies lower.", "The magnons are from linear spin-wave theory without anisotropy. Their stiffness is the geometric mean of three principal values that run from 130 to 180 meV Å². The higher magnons would be broadened by the electrons' spin flips.", "The response is on a k-mesh of 729 points, with a smearing of 0.1 eV.", "A metal's distant couplings converge slowly. In our test on 142 metals of up to 16 atoms, by the force theorem, a k-mesh 1.5 times as fine, with the couplings faded out by 36 Å, changed the mean-field temperature by a median 1%. It changed those stiffnesses and magnon speeds that we would give as values by a median 3%, and one in ten by over 14%, and it reversed the order's stability against small turns in 9 of the metals.", "The remaining notes are on the crystal's structure and ground state.", "The crystal comes out as a metal with its U, which suits insulators: a U favours moments, and an order of charges or orbitals that would open a gap can be missed."]}, "run_times": {"this_property": ["r²SCAN single point (12 atoms, 5×5×5 k-mesh, spin-polarised, light settings): 39 s on 4 vCPUs (Intel Xeon).", "r²SCAN single point with exchange couplings (12 atoms, 9×9×9 k-mesh, spin-polarised): 12 min on 4 vCPUs (Intel Xeon).", "UppASD, classical Heisenberg Monte Carlo temperature scan with the model's ground state and spin waves (4 spins and 3,890 couplings per cell, supercells of some thousands of spins): 5.6 min on 2 vCPUs (AMD EPYC).", "Together these used 61 vCPU-minutes."]}}